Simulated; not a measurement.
{"formula": "Fr3PdH5", "space_group": "P4/mbm", "property": "refractive index and optical absorption", "method": {"name": "r²SCAN by independent particles, moved to HSE06's gap, without excitons, local fields, phonons or spin–orbit coupling", "program": "dft", "known_error": "In our tests on 54 crystals with direct gaps over 1.2 eV, it missed the refractive index measured below the gap by 3% on average, while Abbe numbers were about a quarter too high, and absorption near the edge was often only half the measured."}, "notes": ["The onsets share the error of HSE06's gap. In our tests on nine compounds of Pd, Pt or Ir without moments, none an oxide, fluoride or chloride, HSE06 missed the measured gap by 0.3 eV on average, either way.", "The remaining notes are on the crystal's structure and ground state.", "Nearly all the compounds of Fr from which the hull is built are copies of like elements' compounds, so a missing competing phase is likelier than usual.", "The gap in r²SCAN is typically 20 to 30% too narrow, by our tests."], "caution": "Some of these results are doubtful; see the notes after them.", "structure": {"cell": {"a": 8.328, "c": 6.413}, "sites": [["Fr", "2a", 0, 0, 0], ["Fr", "4h", 0.1839, 0.6839, 0.5], ["Pd", "2d", 0, 0.5, 0], ["H", "2b", 0, 0, 0.5], ["H", "8k", 0.3997, 0.8997, 0.1797]], "relaxed_in": "r²SCAN", "starting_structure": "a guess, made by putting other elements into another crystal's structure, with its cell estimated from like compounds, by learned potentials and a fit to DFT's volumes"}, "values": {"refractive_index_at_long_wavelengths": 1.88, "electronic_permittivity": 3.52, "refractive_index_at_589_nm": 1.95, "refractive_index_at_589_nm_by_polarisation": {"across c": 1.94, "along c": 1.97}, "birefringence_at_long_wavelengths": 0.027, "birefringence_at_589_nm": 0.025, "abbe_number": 15, "onset_of_direct_absorption_at_1_per_μm_eV": 3.6, "onset_above_band_gap_eV": 0.76, "onset_of_direct_absorption_at_10_per_μm_eV": 3.94, "direct_absorption_at_589_nm_per_μm": 0, "efficiency_of_an_ideal_solar_cell_0.5_μm_thick_by_direct_absorption_percent": 1.5}, "ground_state": {"method": "r²SCAN", "program": "dft", "energy_above_hull_meV_per_atom": 0, "magnetic_order": "none"}, "notes_on_the_results": {"notes": ["Every transition is moved up by 0.58 eV, which makes the least direct gap 3.08 eV, as in HSE06. The band gap in HSE06 is 2.84 eV, and without phonons nothing is absorbed between the two.", "The transition across r²SCAN's least direct gap, at Z, is weak: its Kane energy 2|p|²/m is 0.37 eV, as a mean over polarisations (0.56 across c and 0.00 along c). That is summed over the 2 transitions within about 0.03 eV of the lowest. The first transition at that point whose mean Kane energy is 1 eV or more lies 1.27 eV higher.", "Direct absorption that is under 1 per μm, but can still matter in a thick piece, begins at the least direct gap of 3.08 eV.", "Some polarisation reaches 1 per μm at 3.58 eV, and at 3.78 eV all of them do, a spread of 0.20 eV. By axis, it is first reached at 3.78 eV across c and 3.58 eV along c.", "Up to 10 eV, the mean ε₂, smoothed by 0.1 eV, has peaks of 2.5 at 4.2 eV, 5.4 at 5.3 eV, 2.0 at 6.4 eV and 2.2 at 8.0 eV.", "Sunlight (AM1.5G) offers 2.8 mA/cm² above the band gap of 2.84 eV, of which a film 500 nm thick on a mirror, with no reflection at its front, absorbs 0.7 by direct transitions. With only the radiative loss of a perfect absorber with that gap, a film's efficiency would be 1.5%.", "Spin–orbit coupling, which is left out, narrows the least direct gap by 0.10 eV, and may move the onsets by as much."]}, "run_times": {"this_property": ["HSE06 single point with band energies (18 atoms, 36 k-points, bands at 3 k-points): 13 s on 32 vCPUs (AMD EPYC).", "r²SCAN single point with independent-particle optics, 2 runs (18 atoms, 54 k-points): 36 s (1 k-point for the optics, 42 empty bands) and 12 min (92 empty bands, k·p interpolation between the k-points) on 4 vCPUs (Intel Xeon).", "Together these used 56 vCPU-minutes."]}}